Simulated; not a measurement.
{"material": "amorphous SiO₂/largely crystalline HfO₂ with an oxide layer of 50% Al and 50% Be, at 3.6×10¹⁴ cations/cm²", "family": "thinner and thicker dipole layers between amorphous silica and largely crystalline hafnia", "design": {"dopant": "Be", "codopant": "Al", "share": 50, "cations": 4}, "added_cations_1e14_per_cm2": {"Al": 1.81, "Be": 1.81}, "method": "Learned potentials made this structure. NEP89 quenched the two films, and PET-MAD relaxed them, and then, with every mass set to 25 u, melted the middle of the stack at 5000 K, held it at 3200 K for 4.5 ps, cooled it to 1400 K in 9 ps and then to 100 K, and relaxed it. r²SCAN at 500 eV (PAW, Γ point, dipole correction) then relaxed it for up to 12 steps, towards 0.12 eV/Å. Atoms tagged 0 stayed where the potentials put them, and those tagged 2 moved as one body. The undoped stacks' and crystalline oxides' values were calculated beforehand in the DFT code, with the same PAW files. A threshold shift is the vacuum step of a blank, which is the same stack with a layer of HfO₂, less this stack's. The blank's layer has as many cations as this one. What HSE06 adds to the blank is taken from a blank with eight. No cell was tested for whether bonds still join the silica to the hafnia.", "check_against_measurements": "At this dose the method failed its check. With La, Al and Y, mean shifts from the blank were 0.165 V off, where predicting no shift gives 0.166, though the three came out in the measured order. From the stack with no layer, which wasn't the check's zero, they were 0.05 V off. The measured values were interpolated or scaled from other doses, and the other elements and quantities are unchecked at this one. Measured with Al alone, in other stacks: +40 mV for each 10¹⁴/cm² (Suarez-Segovia et al., IEEE Electron Device Letters), and +0.12 V for 0.56 nm of its oxide (Zheng et al., IEEE Transactions on Electron Devices, 2022). No measured shift was compared for Be.", "limits": "There is no silicon channel, gate metal or fixed charge, and the layer was put at the interface by hand. The potentials have no explicit long-range electrostatics. PET-MAD's energies favour large dipoles more than r²SCAN's do, so it probably exaggerates differences between layers. The slab's free faces can set its gap. The melt's height is fixed by an assumed volume for each oxide, which the added thickness mostly repeats.", "note": "This is one small glass. Its step scatters from glass to glass by 0.6 to 1.2 V, depending on the layer, so only the mean of many is a prediction. A state's shares are as the DFT code divides it among the atoms, and another division would give other shares.", "zero_of_the_shifts": "The blank only adds HfO₂ to HfO₂, which should shift nothing, yet its vacuum step lies 0.21 ± 0.05 V from that of the stack with no layer, for an unknown cause. So the zero of these shifts is unsure by about that much, and those from the blank were mostly more negative than the measured ones.", "threshold_shift_of_all_cells_V": {"mean": 0.135, "standard_error": 0.071, "cells": 126, "mean_from_the_stack_with_no_layer": 0.341}, "r2SCAN": {"vacuum_step_hafnia_less_silica_eV": -1.485, "slab_gap_eV": 4.415, "highest_filled_state_shares": {"Si": 0.04, "O": 0.94, "Hf": 0.01, "Al": 0.0, "Be": 0.01}, "lowest_empty_state_shares": {"Si": 0.0, "O": 0.4, "Hf": 0.6, "Al": 0.0, "Be": 0.0}, "threshold_shift_V": 0.164, "largest_force_left_eV_per_angstrom": 0.294, "dopants": {"Al": {"effective_coordination_number": 4.45, "oxygen_bond_angstrom": 1.802, "share_of_its_oxygens_on_Si": 0.43, "share_of_its_oxygens_on_Hf": 0.71}, "Be": {"effective_coordination_number": 3.21, "oxygen_bond_angstrom": 1.581, "share_of_its_oxygens_on_Si": 0.57, "share_of_its_oxygens_on_Hf": 0.86}}, "Si_O_Si_bridges": 41, "oxygens_on_one_Si": 14, "O_O_bonds": 0}, "structure_from_the_learned_potentials": {"cell_angstrom": [10.5, 10.5, 27.0], "elements": "Si Si O O O O Si Si O Si Si Si O O Si O O O O O Si Si Si O Si Si O O Si Si O Si O O O O O Si Si O O O O O O O O O O O Si O Si O O O Si O O O Si O O O O O O O O Si Si O O O O O Hf Hf Hf O O O Hf O O O O O Hf O Hf O Hf O O O O Hf O O Hf O Hf Hf Hf O O Hf Hf O Hf O O O O O Hf O O O O O Hf Hf Hf O Hf O Hf O O O O O O Hf O O O O O Hf O Hf O O Al Be O O Be Al O", "tags": "111011101000100000101010100111110001000011100110010010100101111001100101112111111212122221212121122212221112112222121112212121122211112222221121111111111", "positions_angstrom": [[0.976, 9.369, 15.489], [8.161, 0.998, 9.074], [1.938, 5.653, 9.412], [2.651, 1.291, 7.102], [2.107, 10.438, 16.036], [7.158, 10.229, 11.816], [5.526, 8.616, 14.878], [8.625, 1.405, 5.992], [0.061, 1.599, 15.743], [2.862, 2.906, 7.032], [1.826, 6.92, 8.385], [10.411, 3.842, 5.943], [5.817, 10.068, 15.676], [6.499, 3.457, 7.266], [7.624, 4.631, 7.31], [4.256, 3.054, 6.111], [7.015, 5.874, 6.486], [8.949, 10.359, 5.57], [4.691, 0.057, 11.116], [7.37, 8.236, 5.444], [8.424, 9.548, 11.054], [3.783, 0.12, 7.139], [2.441, 4.191, 9.852], [3.461, 9.398, 6.108], [5.67, 10.294, 12.364], [7.291, 8.768, 8.65], [8.755, 1.414, 7.636], [8.107, 2.22, 14.621], [0.11, 3.24, 11.659], [7.943, 3.894, 10.136], [5.263, 9.029, 13.328], [3.911, 5.106, 12.494], [2.096, 7.242, 5.239], [6.136, 8.044, 7.76], [7.091, 1.838, 5.506], [5.051, 3.935, 13.206], [9.135, 4.276, 6.855], [0.604, 6.722, 5.726], [6.324, 7.329, 6.297], [3.176, 3.6, 8.491], [10.025, 9.687, 16.236], [9.439, 9.168, 12.188], [7.595, 2.362, 9.724], [7.843, 4.937, 8.874], [9.776, 2.42, 5.361], [7.783, 8.311, 10.139], [1.23, 8.085, 9.321], [1.421, 3.504, 6.526], [3.222, 7.095, 7.562], [9.381, 3.93, 10.847], [3.409, 7.758, 6.084], [8.639, 8.682, 7.691], [6.335, 4.958, 12.588], [4.869, 7.239, 5.575], [1.217, 7.823, 12.082], [10.0, 7.893, 5.461], [8.78, 8.806, 6.043], [3.518, 8.182, 10.562], [7.026, 10.352, 8.898], [6.832, 4.295, 11.234], [1.876, 8.423, 10.781], [5.198, 6.092, 12.278], [1.3, 3.22, 10.506], [5.224, 0.85, 6.915], [3.758, 9.966, 8.6], [2.084, 10.084, 10.733], [3.468, 4.426, 11.108], [0.204, 5.249, 5.106], [0.657, 6.54, 7.344], [3.614, 9.797, 10.194], [5.748, 2.313, 6.394], [9.132, 0.206, 10.11], [2.846, 5.614, 13.539], [6.198, 2.646, 18.172], [7.987, 2.55, 21.889], [1.27, 7.905, 16.084], [7.651, 2.964, 16.528], [5.214, 4.636, 17.78], [4.693, 7.727, 17.793], [0.653, 6.053, 18.205], [5.749, 2.097, 15.662], [2.737, 6.055, 21.882], [10.437, 7.949, 17.761], [10.429, 2.553, 21.832], [3.859, 9.609, 17.916], [7.989, 6.049, 21.884], [2.73, 9.554, 21.886], [10.382, 7.806, 19.875], [9.133, 7.802, 21.461], [1.077, 2.431, 18.127], [6.546, 9.55, 20.361], [8.111, 10.175, 14.53], [9.134, 0.799, 21.464], [9.918, 6.377, 14.519], [7.66, 4.297, 20.072], [0.652, 9.732, 13.95], [6.937, 7.819, 15.182], [3.881, 0.802, 21.462], [5.133, 0.8, 19.877], [7.662, 0.798, 20.076], [9.653, 0.918, 14.063], [5.133, 7.8, 19.875], [3.881, 7.803, 21.459], [3.883, 4.302, 21.463], [9.864, 0.788, 17.811], [8.998, 9.522, 18.344], [3.631, 1.798, 17.327], [1.297, 6.055, 20.356], [7.848, 9.252, 16.589], [6.501, 4.652, 16.224], [6.547, 6.049, 20.36], [7.661, 7.802, 20.074], [5.133, 4.301, 19.878], [10.384, 0.802, 19.876], [1.15, 9.667, 18.27], [10.43, 6.054, 21.829], [1.046, 5.312, 14.368], [4.461, 7.842, 15.767], [9.044, 2.669, 18.024], [2.411, 7.806, 20.067], [2.412, 0.805, 20.07], [6.332, 9.291, 18.068], [6.546, 2.548, 20.362], [8.145, 6.065, 15.35], [1.294, 9.555, 20.356], [7.754, 0.83, 16.886], [5.275, 0.75, 17.576], [10.425, 9.555, 21.831], [1.298, 2.554, 20.358], [2.736, 2.554, 21.887], [8.729, 7.362, 16.899], [6.246, 6.226, 18.279], [9.06, 4.52, 16.349], [1.312, 4.139, 16.019], [5.172, 9.55, 21.829], [9.134, 4.299, 21.459], [5.178, 2.55, 21.835], [5.179, 6.054, 21.835], [7.982, 9.551, 21.894], [2.412, 4.304, 20.072], [3.763, 5.935, 17.677], [0.019, 4.17, 17.71], [10.384, 4.3, 19.873], [2.06, 2.13, 16.13], [5.666, 1.11, 13.363], [7.437, 5.313, 13.635], [4.768, 2.447, 14.192], [2.464, 9.95, 17.494], [0.531, 4.184, 12.913], [3.095, 2.408, 14.507], [0.244, 8.767, 12.757], [6.847, 0.888, 14.816], [10.184, 1.846, 12.388]]}, "structure_after_r2SCAN": {"cell_angstrom": [10.5, 10.5, 27.0], "elements": "Si Si O O O O Si Si O Si Si Si O O Si O O O O O Si Si Si O Si Si O O Si Si O Si O O O O O Si Si O O O O O O O O O O O Si O Si O O O Si O O O Si O O O O O O O O Si Si O O O O O Hf Hf Hf O O O Hf O O O O O Hf O Hf O Hf O O O O Hf O O Hf O Hf Hf Hf O O Hf Hf O Hf O O O O O Hf O O O O O Hf Hf Hf O Hf O Hf O O O O O O Hf O O O O O Hf O Hf O O Al Be O O Be Al O", "tags": "111011101000100000101010100111110001000011100110010010100101111001100101112111111212122221212121122212221112112222121112212121122211112222221121111111111", "positions_angstrom": [[1.312, 10.047, 15.105], [8.218, 0.955, 9.087], [1.987, 5.689, 9.428], [2.651, 1.291, 7.102], [2.415, 11.184, 15.567], [7.24, 10.396, 11.653], [5.743, 9.28, 14.698], [8.625, 1.405, 5.992], [0.364, 2.407, 15.51], [2.862, 2.906, 7.032], [1.826, 6.92, 8.385], [10.411, 3.842, 5.943], [6.074, 10.766, 15.401], [6.499, 3.457, 7.266], [7.624, 4.631, 7.31], [4.256, 3.054, 6.111], [7.015, 5.874, 6.486], [8.949, 10.359, 5.57], [4.701, 0.355, 10.952], [7.37, 8.236, 5.444], [8.458, 9.497, 11.03], [3.783, 0.12, 7.139], [2.689, 4.315, 9.842], [3.461, 9.398, 6.108], [5.772, 10.733, 12.142], [7.291, 8.768, 8.65], [8.755, 1.414, 7.636], [8.401, 2.832, 14.284], [0.361, 3.557, 11.525], [8.182, 3.891, 10.071], [5.298, 9.576, 13.184], [4.338, 5.567, 12.113], [2.096, 7.242, 5.239], [6.136, 8.044, 7.76], [7.091, 1.838, 5.506], [5.428, 4.565, 13.054], [9.135, 4.276, 6.855], [0.604, 6.722, 5.726], [6.324, 7.329, 6.297], [3.176, 3.6, 8.491], [10.367, 10.517, 15.851], [9.373, 8.918, 12.142], [7.755, 2.35, 9.78], [7.843, 4.937, 8.874], [9.776, 2.42, 5.361], [7.737, 8.29, 10.13], [1.291, 8.077, 9.384], [1.421, 3.504, 6.526], [3.222, 7.095, 7.562], [9.745, 3.996, 10.433], [3.409, 7.758, 6.084], [8.639, 8.682, 7.691], [6.748, 5.445, 12.338], [4.869, 7.239, 5.575], [1.303, 7.842, 12.173], [10.0, 7.893, 5.461], [8.78, 8.806, 6.043], [3.579, 8.316, 10.667], [7.026, 10.352, 8.898], [7.325, 4.341, 11.352], [1.919, 8.496, 10.84], [5.641, 6.479, 11.724], [1.717, 3.334, 10.666], [5.224, 0.85, 6.915], [3.758, 9.966, 8.6], [2.082, 10.151, 10.739], [3.918, 4.676, 10.848], [0.204, 5.249, 5.106], [0.657, 6.54, 7.344], [3.623, 9.913, 10.204], [5.748, 2.313, 6.394], [9.218, 0.101, 10.048], [3.209, 6.101, 13.072], [6.53, 3.448, 17.792], [8.351, 3.378, 21.526], [1.638, 8.665, 15.843], [7.999, 3.708, 16.134], [5.559, 5.412, 17.422], [4.876, 8.458, 17.547], [0.99, 6.856, 17.856], [6.055, 2.765, 15.306], [3.101, 6.882, 21.52], [10.785, 8.745, 17.424], [10.792, 3.38, 21.469], [4.14, 10.413, 17.562], [8.353, 6.876, 21.521], [3.094, 10.381, 21.524], [10.746, 8.633, 19.512], [9.497, 8.63, 21.099], [1.451, 3.316, 17.765], [6.91, 10.377, 19.999], [8.328, 10.77, 14.261], [9.498, 1.627, 21.101], [10.257, 7.334, 14.084], [8.024, 5.124, 19.709], [0.784, 10.098, 13.596], [7.154, 8.498, 14.98], [4.244, 1.629, 21.099], [5.497, 1.628, 19.514], [8.026, 1.625, 19.713], [9.944, 1.421, 13.983], [5.497, 8.627, 19.512], [4.245, 8.63, 21.096], [4.247, 5.13, 21.1], [10.18, 1.593, 17.48], [9.351, 10.29, 17.997], [3.915, 2.568, 16.926], [1.661, 6.882, 19.993], [8.12, 9.986, 16.344], [6.858, 5.411, 15.867], [6.911, 6.876, 19.998], [8.025, 8.629, 19.711], [5.497, 5.128, 19.516], [10.748, 1.629, 19.513], [1.482, 10.528, 17.896], [10.794, 6.882, 21.466], [1.333, 6.084, 13.762], [4.674, 8.51, 15.562], [9.386, 3.506, 17.644], [2.775, 8.633, 19.705], [2.776, 1.632, 19.707], [6.638, 10.128, 17.79], [6.91, 3.375, 19.999], [8.473, 6.852, 14.999], [1.658, 10.382, 19.994], [8.119, 1.578, 16.565], [5.554, 1.528, 17.242], [10.789, 10.382, 21.468], [1.661, 3.381, 19.996], [3.1, 3.381, 21.525], [9.108, 8.135, 16.536], [6.537, 7.046, 17.896], [9.419, 5.293, 15.888], [1.632, 4.965, 15.534], [5.536, 10.377, 21.466], [9.498, 5.126, 21.096], [5.542, 3.377, 21.473], [5.543, 6.881, 21.472], [8.346, 10.378, 21.532], [2.776, 5.131, 19.709], [4.038, 6.648, 17.451], [0.382, 4.996, 17.283], [10.747, 5.127, 19.51], [2.35, 2.952, 15.734], [5.894, 1.649, 13.014], [7.798, 6.075, 13.306], [5.039, 3.021, 13.855], [2.772, 10.781, 17.065], [0.596, 4.737, 12.63], [3.363, 3.069, 14.085], [0.096, 8.618, 12.964], [7.114, 1.537, 14.46], [10.454, 2.207, 12.286]]}, "run_times": ["melt and quench of 2 cells with the learned potential PET-MAD, 64 runs (153 atoms): 2,022 to 5,559 s each on 4 vCPUs (AMD EPYC, Intel Xeon).", "r²SCAN relaxation, 128 runs (153 atoms): 87 to 717 s each on 16 vCPUs (AMD EPYC, Intel Xeon).", "HSE06 single point, 4 runs (153 atoms): 352 to 826 s each on 16 vCPUs (AMD EPYC, Intel Xeon)."]}